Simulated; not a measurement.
{"formula": "CuGa3P2Se2", "space_group": "P-4m2", "property": "shifts of the vibrations at Γ with pressure", "method": {"name": "harmonic modes at Γ, from force constants by perturbation theory in r²SCAN, in cells with 2% less and more volume, with the shape and atoms relaxed", "program": "The DFT code, with our own scripts for the modes and their slopes", "known_error": "In our tests on 14 insulators without moments, half of 62 measured slopes, all under 10 cm⁻¹ per GPa, were met within 0.4, and nine in ten within 1.1."}, "notes": ["A Grüneisen parameter is −d ln ν/d ln V, and a slope is that times the frequency over the bulk modulus, both at zero pressure and 0 K.", "In our tests, two codes' Grüneisen parameters differed by up to 0.15 for lines above 170 cm⁻¹, and mostly by up to 0.4 for those from 90 to 150, and none under 90 was compared. For a line near 90 cm⁻¹ that pressure softens fast, they were −5.9 and −4.4.", "Polar modes are taken at their transverse frequencies.", "The remaining notes are on the crystal's structure and ground state.", "r²SCAN puts Cu's and Ag's filled d levels too high, so such a compound's gap is typically 0.6 to 1.1 eV too narrow, and can close."], "values": {"highest_mode_slope_cm-1_per_GPa": 5.1, "highest_mode_gruneisen_parameter": 1.07, "least_gruneisen_parameter_of_modes_from_50_cm-1": -0.7, "modes": [{"frequency_cm-1": 61, "symmetry": "E", "allowed_in": "Raman and infrared", "gruneisen_parameter": -0.7, "slope_cm-1_per_GPa": -0.6, "kinetic_energy_and_motion": "Cu 42%, Se 35%, Ga 19%"}, {"frequency_cm-1": 78, "symmetry": "E", "allowed_in": "Raman and infrared", "gruneisen_parameter": -0.1, "slope_cm-1_per_GPa": -0.1, "kinetic_energy_and_motion": "Ga 66%, Se 20%"}, {"frequency_cm-1": 100, "symmetry": "E", "allowed_in": "Raman and infrared", "gruneisen_parameter": -0.5, "slope_cm-1_per_GPa": -0.6, "kinetic_energy_and_motion": "Ga 77%, P 18%"}, {"frequency_cm-1": 129, "symmetry": "A1", "allowed_in": "Raman", "gruneisen_parameter": 1.6, "slope_cm-1_per_GPa": 2.6, "kinetic_energy_and_motion": "Se 51%, Ga 43%"}, {"frequency_cm-1": 135, "symmetry": "B2", "allowed_in": "Raman and infrared", "gruneisen_parameter": 1.7, "slope_cm-1_per_GPa": 2.9, "kinetic_energy_and_motion": "Cu 59%, Ga 26%"}, {"frequency_cm-1": 185, "symmetry": "B2", "allowed_in": "Raman and infrared", "gruneisen_parameter": 1.89, "slope_cm-1_per_GPa": 4.5, "kinetic_energy_and_motion": "Se 42%, Cu 28%, Ga 27%; stretches Cu–Se"}, {"frequency_cm-1": 191, "symmetry": "E", "allowed_in": "Raman and infrared", "gruneisen_parameter": 2.61, "slope_cm-1_per_GPa": 6.4, "kinetic_energy_and_motion": "Se 56%, Cu 43%; stretches Cu–Se"}, {"frequency_cm-1": 226, "symmetry": "E", "allowed_in": "Raman and infrared", "gruneisen_parameter": 1.73, "slope_cm-1_per_GPa": 5.0, "kinetic_energy_and_motion": "Se 52%, Ga 48%"}, {"frequency_cm-1": 251, "symmetry": "A1", "allowed_in": "Raman", "gruneisen_parameter": 1.2, "slope_cm-1_per_GPa": 3.9, "kinetic_energy_and_motion": "Se 49%, Ga 40%"}, {"frequency_cm-1": 262, "symmetry": "B2", "allowed_in": "Raman and infrared", "gruneisen_parameter": 1.07, "slope_cm-1_per_GPa": 3.6, "kinetic_energy_and_motion": "Ga 78%, Se 22%"}, {"frequency_cm-1": 352, "symmetry": "E", "allowed_in": "Raman and infrared", "gruneisen_parameter": 1.32, "slope_cm-1_per_GPa": 5.9, "kinetic_energy_and_motion": "P 77%, Ga 23%; stretches Ga–P"}, {"frequency_cm-1": 359, "symmetry": "E", "allowed_in": "Raman and infrared", "gruneisen_parameter": 1.29, "slope_cm-1_per_GPa": 5.9, "kinetic_energy_and_motion": "P 76%, Ga 24%; stretches Ga–P"}, {"frequency_cm-1": 366, "symmetry": "B2", "allowed_in": "Raman and infrared", "gruneisen_parameter": 1.08, "slope_cm-1_per_GPa": 5.0, "kinetic_energy_and_motion": "P 73%, Ga 27%; stretches Ga–P"}, {"frequency_cm-1": 373, "symmetry": "A1", "allowed_in": "Raman", "gruneisen_parameter": 1.07, "slope_cm-1_per_GPa": 5.1, "kinetic_energy_and_motion": "P 83%, Ga 16%; stretches Ga–P"}], "bulk_modulus_GPa": 78, "percent_change_of_axes_for_1_percent_of_volume": {"a": 0.33, "c": 0.33}}, "structure": {"cell": {"a": 3.884, "c": 11.143}, "sites": [["Cu", "1a", 0, 0, 0], ["Ga", "1d", 0, 0, 0.5], ["Ga", "2f", 0.5, 0.5, 0.2578], ["P", "2g", 0, 0.5, 0.3783], ["Se", "2g", 0, 0.5, 0.8745]], "relaxed_in": "r²SCAN", "starting_structure": "a calculated one, made by putting other elements into a structure from the Materials Project or the Crystallography Open Database and relaxing it with the learned potential PET-OMat"}, "ground_state": {"method": "r²SCAN", "program": "dft", "energy_above_hull_meV_per_atom": 8, "magnetic_order": "none"}, "notes_on_the_results": {"notes": ["A separate calculation of its harmonic spectrum, by frozen waves, found no imaginary mode at its own wavevectors."]}, "run_times": {"this_property": ["r²SCAN relaxation in a fixed cell, 5 runs (8 atoms, 256 k-points): from 19 s (1 step) to 37 s (4 steps) on 4 vCPUs (AMD EPYC), summing to 2.2 min.", "r²SCAN DFPT Γ-point phonons with their ground state, 3 runs (8 atoms, 128 k-points): 21 to 26 s each on 16 vCPUs (AMD EPYC), summing to 72 s.", "Together these used 28 vCPU-minutes."]}}